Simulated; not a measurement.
{"formula": "Ca6Pb2NH", "space_group": "Fm-3m", "property": "electric field gradients and quadrupole couplings", "method": {"name": "r²SCAN", "program": "dft", "known_error": "In our tests on 74 crystals, 83 quadrupole couplings of various elements lay typically 10% from the measured ones, and within 25% four times in five, though small ones can be far off."}, "notes": ["The gradients are for atoms at rest. Vzz is the tensor's principal value of largest size. A coupling is the size of eQVzz/h, for the isotope's tabulated quadrupole moment Q (Stone, IAEA, INDC(NDS)-0833, 2021).", "Spin–orbit coupling is left out, which can move the gradients at and beside Pb. In our tests it moved some heavy elements' by next to nothing, and Bi's in Bi₂Se₃ by over half.", "Our tests had no ²H, and no ¹⁴N in a molecule. Where water or a CH₃, NH₃ or NH₄ group turns, a measured coupling is an average, and can be far smaller.", "The remaining notes are on the crystal's structure and ground state.", "The ground state's two gaps alone don't show whether spin–orbit coupling has inverted the bands.", "Without spin–orbit coupling, the gap in r²SCAN of a compound of Pb, Bi or Po can be far wider than the real one, as it is in PbTe and Bi₂Te₃.", "With spin–orbit coupling a gap in r²SCAN is usually too narrow, unless the bands are inverted, so it needn't be nearer the real one than the gap without."], "structure": {"cell": {"a": 9.867}, "sites": [["Ca", "24e", 0.2398, 0, 0], ["Pb", "8c", 0.25, 0.25, 0.25], ["N", "4a", 0, 0, 0], ["H", "4b", 0.5, 0.5, 0.5]], "relaxed_in": "r²SCAN", "starting_structure": "a calculated one from the Alexandria database"}, "values": {"sites": {"Ca": {"Vzz_1e21_V_per_m2": -2.62, "asymmetry": 0.0, "Vzz_axis": "along ⟨100⟩ (along its bonds to H and N)", "isotope": "43Ca", "quadrupole_coupling_size_MHz": 2.58, "highest_NQR_line_MHz": 0.553}, "Pb": {"Vzz_1e21_V_per_m2": 0.0}, "N": {"Vzz_1e21_V_per_m2": 0.0}, "H": {"Vzz_1e21_V_per_m2": 0.0}}}, "ground_state": {"method": "r²SCAN", "program": "dft", "energy_above_hull_meV_per_atom": 0, "magnetic_order": "none"}, "notes_on_the_results": {"notes": ["Among the atoms of Ca, Vzz lies along 3 different directions."]}, "run_times": {"this_property": ["r²SCAN single point with electric field gradients (10 atoms, 6×6×6 k-mesh): 11 s on 4 vCPUs (Intel Xeon)."]}}